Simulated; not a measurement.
{"material": "ScGe on diamond(001)", "family": "contacts to diamond", "design": {"semiconductor": "diamond", "face": "(001)", "contact": "ScGe", "termination": null}, "name": "ScGe on diamond(001)", "semiconductor": "diamond", "semiconductor_face": "(001)", "contact": "ScGe", "contact_structure": "CrB type", "contact_space_group": "Cmcm", "spin": "none, so any magnetic order is left out", "terminating_element": null, "segregated_element": null, "method": "Periodic cells of alternating semiconductor and contact, each with two interfaces and its own orientation of the contact, which takes the strain. The learned potential PET-MAD chose each cell's endings and arrangement. Our DFT code then relaxed all but the semiconductor's middle in r²SCAN (PAW, 480 eV). A barrier joins r²SCAN's Fermi level to the bulk's HSE06 band edges through the electrostatic potential in that middle, with spin–orbit coupling in the valence edge. It and the interface energy are means of the cell's two interfaces. The interface energy is against the bulk semiconductor and the strained contact, whose strain energy is the learned potential's, at the chemical potentials given, which are in the middle of any range that is left free, and against the pure element for any added atoms. That with no reservoir has each cell at the potentials that favour it least, of those that the two crystals allow. A relaxation has settled once its forces are under 0.12 eV/Å and the next step promises under 0.03 eV, or once they are under 0.35 eV/Å and two steps have gained under 0.03 eV.", "check_against_measurements": {"summary": "This method failed its comparison with measurements on such contacts. Against published hole barriers of 38 contacts on bare or terminated diamond, it was 0.62 eV off (root mean square), and 0.31 eV too high on average. The difference between two contacts or terminations was 0.66 eV off, which ties with the 0.67 eV of predicting none. Compounds and interface energies are unchecked. That comparison came before terminated faces were made to keep their order, and a rerun of most of those cases was no better. The calculated gap is 5.30 eV, against a measured 5.47 (as quoted by Baumann and Nemanich, Journal of Applied Physics 83, 2072, 1998). So these values are this method's, and aren't known to be a real contact's.", "properties": {}}, "notes": ["with one cell, the barrier is that of the arrangement found, and another search could give a different one", "every interface is clean and at 0 K; the search lets the outer 3 to 4 Å of each crystal mix, which for a reactive metal can take up most or all of the contact, as that may be only 11 Å thick", "the search is short and can miss the lowest arrangement, and the barriers have no image lowering or band bending", "the k-mesh is shifted to leave out the zone's centre, so states at a band's very edge aren't sampled; a negative barrier means that the Fermi level lies in the band, and its size is rough", "VASP supplied the band edges' small steps from the k-mesh to the true extrema, and the spin–orbit shift"], "electron_barrier_eV": 3.86, "hole_barrier_eV": 1.43, "hse06_band_gap_eV": 5.3, "interface_energy_J_per_m2": 3.48, "interface_energy_with_no_reservoir_J_per_m2": 4.4, "values_are": "means over the cells", "cells_without_a_result": 0, "barrier_standard_error_eV": 0.14, "barrier_standard_error_is": "from the 0.14 eV by which such a contact's cells usually scatter", "chemical_potentials_against_the_elements_eV": {"C": 0.0, "Sc": -0.91, "Ge": -0.91}, "cells": [{"contact_face": "(010)", "contact_strains_percent": [5.7, -0.8], "area_angstrom2": 31.7, "formula": "C90Ge10Sc14", "electron_barrier_eV": 3.86, "hole_barrier_eV": 1.43, "interface_energy_J_per_m2": 3.48, "k_mesh": [6, 6, 1], "largest_force_eV_per_angstrom": 0.205, "relaxation_settled": true, "thickest_mixed_layer_angstrom": 0.0, "contact_atoms": 24, "contact_atoms_over_3.6_angstrom_from_the_semiconductors": 16, "structure_from_the_learned_potential": {"lattice_angstrom": [[2.518, 5.035, 0.0], [-5.035, 2.518, 0.0], [0.074, 1.069, 31.391]], "species": ["Ge", "Ge", "Sc", "Sc", "Sc", "Sc", "Ge", "Sc", "C", "C", "C", "C", "C", "C", "C", "C", "C", "C", "C", "C", "C", "C", "C", "C", "C", "C", "C", "C", "C", "C", "C", "C", "C", "C", "C", "C", "C", "C", "C", "C", "C", "C", "C", "C", "C", "C", "C", "C", "C", "C", "C", "C", "C", "C", "C", "C", "C", "C", "C", "C", "C", "C", "C", "C", "C", "C", "C", "C", "C", "C", "C", "C", "C", "C", "C", "C", "C", "C", "C", "C", "C", "C", "C", "C", "C", "C", "C", "C", "C", "C", "C", "C", "C", "C", "C", "C", "C", "C", "Sc", "Ge", "Sc", "Sc", "Sc", "Sc", "Ge", "Ge", "Ge", "Ge", "Sc", "Sc", "Sc", "Sc", "Ge", "Ge"], "cartesian_positions_angstrom": [[-0.638, 2.618, -11.922], [-1.779, 6.404, -11.778], [-3.17, 3.921, -11.383], [0.729, 5.112, -11.328], [-1.103, 2.822, -9.243], [-1.47, 6.284, -8.931], [1.002, 4.926, -8.641], [-3.699, 4.062, -8.161], [-2.502, 7.534, -7.183], [-2.12, 2.512, -7.097], [-2.022, 5.042, -7.077], [-0.448, 2.505, -7.087], [-0.386, 5.036, -7.03], [-0.087, 1.231, -6.291], [-2.452, 6.305, -6.288], [-2.41, 3.776, -6.235], [-2.519, 1.275, -6.232], [-0.088, 3.752, -6.234], [1.252, 3.742, -5.409], [-3.778, 3.795, -5.405], [-1.25, 6.364, -5.318], [-1.274, 1.204, -5.316], [-1.248, 3.78, -5.247], [-3.769, 5.034, -4.49], [1.263, 5.01, -4.46], [-3.778, 2.539, -4.456], [-1.27, 2.5, -4.427], [-1.252, 5.059, -4.434], [0.0, 5.036, -3.561], [-2.518, 2.518, -3.561], [-2.518, 5.036, -3.561], [0.0, 0.0, -3.561], [0.0, 2.518, -3.561], [0.0, 6.294, -2.67], [-2.518, 3.777, -2.67], [-2.518, 6.294, -2.67], [0.0, 1.259, -2.67], [0.0, 3.777, -2.67], [1.259, 3.777, -1.78], [-1.259, 1.259, -1.78], [-1.259, 3.777, -1.78], [-1.259, 6.294, -1.78], [-3.777, 3.777, -1.78], [1.259, 5.036, -0.89], [-1.259, 2.518, -0.89], [-1.259, 5.036, -0.89], [-3.777, 2.518, -0.89], [1.259, 2.518, -0.89], [-2.518, 5.036, 0.0], [0.0, 0.0, 0.0], [0.0, 2.518, 0.0], [0.0, 5.036, 0.0], [-2.518, 2.518, 0.0], [-2.518, 6.294, 0.89], [0.0, 1.259, 0.89], [0.0, 3.777, 0.89], [-2.518, 1.259, 0.89], [-2.518, 3.777, 0.89], [-1.259, 3.777, 1.78], [-1.259, 6.294, 1.78], [-3.777, 3.777, 1.78], [1.259, 3.777, 1.78], [-1.259, 1.259, 1.78], [-1.259, 5.036, 2.67], [-3.777, 2.518, 2.67], [1.259, 2.518, 2.67], [1.259, 5.036, 2.67], [-1.259, 2.518, 2.67], [0.0, 2.518, 3.561], [0.0, 5.036, 3.561], [-2.518, 2.518, 3.561], [-2.518, 5.036, 3.561], [0.0, 0.0, 3.561], [0.004, 1.254, 4.447], [-0.0, 3.777, 4.441], [-2.52, 3.776, 4.457], [-2.514, 6.289, 4.453], [-2.518, 1.27, 4.453], [1.255, 3.76, 5.314], [-1.255, 1.278, 5.311], [-3.779, 3.744, 5.354], [-1.252, 3.804, 5.344], [-1.259, 6.303, 5.382], [1.256, 5.041, 6.137], [-1.235, 2.576, 6.206], [-3.792, 4.962, 6.207], [-3.78, 2.501, 6.296], [-1.252, 5.067, 6.296], [-0.005, 2.502, 7.123], [0.092, 5.051, 7.117], [2.412, 5.032, 7.126], [-2.431, 2.536, 7.171], [-2.583, 5.008, 7.174], [0.382, 3.764, 7.918], [-2.064, 1.26, 7.967], [-3.013, 6.277, 7.961], [-0.392, 1.26, 7.985], [-2.527, 3.781, 8.07], [-3.85, 2.221, 9.051], [-0.988, 3.883, 9.526], [-3.548, 5.039, 9.824], [-1.411, 0.966, 10.136], [-0.715, 3.696, 12.221], [-4.367, 2.378, 12.271], [-3.241, 4.933, 12.674], [-1.866, 1.157, 12.816], [-1.241, 5.554, 14.54], [0.033, 1.783, 14.538], [-2.499, 3.047, 14.991], [1.284, 4.294, 14.995], [-1.209, 5.582, 17.29], [0.06, 1.792, 17.294], [-2.473, 3.056, 17.745], [1.312, 4.323, 17.741]]}, "structure_relaxed_in_r2scan": {"lattice_angstrom": [[2.518, 5.035, 0.0], [-5.035, 2.518, 0.0], [-0.182, 1.162, 31.422]], "species": ["Ge", "Ge", "Sc", "Sc", "Sc", "Sc", "Ge", "Sc", "C", "C", "C", "C", "C", "C", "C", "C", "C", "C", "C", "C", "C", "C", "C", "C", "C", "C", "C", "C", "C", "C", "C", "C", "C", "C", "C", "C", "C", "C", "C", "C", "C", "C", "C", "C", "C", "C", "C", "C", "C", "C", "C", "C", "C", "C", "C", "C", "C", "C", "C", "C", "C", "C", "C", "C", "C", "C", "C", "C", "C", "C", "C", "C", "C", "C", "C", "C", "C", "C", "C", "C", "C", "C", "C", "C", "C", "C", "C", "C", "C", "C", "C", "C", "C", "C", "C", "C", "C", "C", "Sc", "Ge", "Sc", "Sc", "Sc", "Sc", "Ge", "Ge", "Ge", "Ge", "Sc", "Sc", "Sc", "Sc", "Ge", "Ge"], "cartesian_positions_angstrom": [[-0.501, 2.534, -11.897], [-1.711, 6.306, -11.74], [-3.042, 3.814, -11.457], [0.831, 5.043, -11.331], [-1.114, 2.811, -9.239], [-1.436, 6.274, -8.891], [0.996, 4.924, -8.611], [-3.697, 4.095, -8.199], [-2.516, 7.535, -7.197], [-2.117, 2.51, -7.094], [-2.037, 5.039, -7.071], [-0.447, 2.514, -7.078], [-0.386, 5.038, -7.029], [-0.075, 1.23, -6.281], [-2.455, 6.31, -6.284], [-2.412, 3.774, -6.229], [-2.515, 1.263, -6.228], [-0.092, 3.757, -6.228], [1.255, 3.749, -5.41], [-3.775, 3.794, -5.398], [-1.245, 6.36, -5.324], [-1.275, 1.198, -5.321], [-1.254, 3.771, -5.25], [-3.776, 5.035, -4.488], [1.257, 5.004, -4.46], [-3.774, 2.545, -4.457], [-1.262, 2.496, -4.425], [-1.256, 5.053, -4.427], [0.0, 5.036, -3.561], [-2.518, 2.518, -3.561], [-2.518, 5.036, -3.561], [0.0, 0.0, -3.561], [0.0, 2.518, -3.561], [0.0, 6.294, -2.67], [-2.518, 3.777, -2.67], [-2.518, 6.294, -2.67], [0.0, 1.259, -2.67], [0.0, 3.777, -2.67], [1.259, 3.777, -1.78], [-1.259, 1.259, -1.78], [-1.259, 3.777, -1.78], [-1.259, 6.294, -1.78], [-3.777, 3.777, -1.78], [1.259, 5.036, -0.89], [-1.259, 2.518, -0.89], [-1.259, 5.036, -0.89], [-3.777, 2.518, -0.89], [1.259, 2.518, -0.89], [-2.518, 5.036, 0.0], [0.0, 0.0, 0.0], [0.0, 2.518, 0.0], [0.0, 5.036, 0.0], [-2.518, 2.518, 0.0], [-2.518, 6.294, 0.89], [0.0, 1.259, 0.89], [0.0, 3.777, 0.89], [-2.518, 1.259, 0.89], [-2.518, 3.777, 0.89], [-1.259, 3.777, 1.78], [-1.259, 6.294, 1.78], [-3.777, 3.777, 1.78], [1.259, 3.777, 1.78], [-1.259, 1.259, 1.78], [-1.259, 5.036, 2.67], [-3.777, 2.518, 2.67], [1.259, 2.518, 2.67], [1.259, 5.036, 2.67], [-1.259, 2.518, 2.67], [0.0, 2.518, 3.561], [0.0, 5.036, 3.561], [-2.518, 2.518, 3.561], [-2.518, 5.036, 3.561], [0.0, 0.0, 3.561], [0.004, 1.256, 4.44], [-0.007, 3.78, 4.444], [-2.519, 3.776, 4.458], [-2.516, 6.286, 4.455], [-2.516, 1.268, 4.454], [1.252, 3.753, 5.314], [-1.251, 1.275, 5.315], [-3.781, 3.75, 5.35], [-1.259, 3.808, 5.353], [-1.257, 6.296, 5.376], [1.253, 5.034, 6.14], [-1.241, 2.575, 6.21], [-3.79, 4.969, 6.217], [-3.783, 2.499, 6.289], [-1.253, 5.066, 6.297], [-0.003, 2.506, 7.118], [0.09, 5.048, 7.117], [2.41, 5.032, 7.121], [-2.443, 2.542, 7.171], [-2.576, 5.014, 7.175], [0.386, 3.767, 7.919], [-2.069, 1.255, 7.967], [-3.0, 6.282, 7.963], [-0.401, 1.261, 7.986], [-2.519, 3.79, 8.089], [-3.854, 2.192, 9.083], [-0.987, 3.882, 9.504], [-3.588, 5.044, 9.79], [-1.398, 0.961, 10.13], [-0.789, 3.762, 12.22], [-4.478, 2.477, 12.342], [-3.283, 5.019, 12.646], [-1.979, 1.236, 12.796], [-1.361, 5.613, 14.544], [-0.078, 1.826, 14.593], [-2.579, 3.102, 14.983], [1.15, 4.34, 14.994], [-1.299, 5.625, 17.32], [-0.086, 1.826, 17.333], [-2.587, 3.102, 17.719], [1.209, 4.35, 17.762]]}}], "notes_on_the_results": {"notes": ["the search could add or remove atoms at the chemical potentials given, as if from a reservoir, and the interface energy includes what that gained; had the two crystals been their only source, with pure elements left over, the same cells would give 4.40 J/m², or less if those elements reacted in turn"]}, "run_times": ["structure search with the learned potential PET-MAD (114 atoms): 902 s on 16 vCPUs (AMD EPYC).", "r²SCAN relaxation in our DFT code (114 atoms): 120 s on 16 vCPUs (Intel Xeon).", "r²SCAN single point in our DFT code (114 atoms): 340 s on 16 vCPUs (Intel Xeon)."]}